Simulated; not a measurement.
{"formula": "NaCuCd2F8", "space_group": "Cmmm", "property": "magnetic ground state among collinear orders", "method": {"name": "r²SCAN", "program": "dft", "known_error": "On insulators without a U in our tests, it told rightly whether a magnet has a net moment or is an antiferromagnet in 124 of 135, missed measured ordered moments by 0.4 μB on average, and gave an order to 9 of 22 that really have none. Its competing phases and elements may have used any of our builds. Put on one zero, their energies agreed within 0.13 meV per atom in nine of ten, but about one magnetic run in fifty ended in another state."}, "notes": ["The moments are spins alone, and a site's is that within a sphere whose radius is about 0.4 of its atom's shortest bond.", "A label such as F2 counts that element's sites, in the structure's order."], "caution": "Some of these results are doubtful; see the notes after them.", "values": {"magnetic_order": "antiferromagnetic", "kind_of_order_is_decided_in_this_method": true, "net_moment_μB_per_formula_unit": 0.0, "site_moments_μB": {"Cu": [1.21, -1.21], "F2": [0.11, -0.11], "F3": [0.12, -0.12]}, "list_of_orders": [{"order": "the ground state's order (spins opposed in half of the Cu–Cu pairs at 4.91 Å and none at 6.80 Å)", "energy_meV_per_magnetic_atom": -5.3}, {"order": "spins opposed in half of the Cu–Cu pairs at 4.91 Å and all at 6.80 Å", "energy_meV_per_magnetic_atom": -5.2}, {"order": "spins opposed in all of the Cu–Cu pairs at 4.91 Å and all at 6.80 Å", "energy_meV_per_magnetic_atom": -1.8}, {"order": "spins opposed in all of the Cu–Cu pairs at 4.91 Å and none at 6.80 Å", "energy_meV_per_magnetic_atom": -1.6}, {"order": "parallel spins", "energy_meV_per_magnetic_atom": 0}]}, "structure": {"cell": {"a": 6.941, "b": 6.958, "c": 6.798}, "sites": [["Na", "2a", 0, 0, 0], ["Cu", "2d", 0, 0, 0.5], ["Cd", "4l", 0, 0.5, 0.2531], ["F", "4g", 0.3075, 0, 0], ["F", "4h", 0.2771, 0, 0.5], ["F", "8n", 0, 0.184, 0.2955]], "relaxed_in": "r²SCAN", "starting_structure": "a calculated one from the Alexandria database"}, "ground_state": {"method": "r²SCAN", "program": "dft", "energy_above_hull_meV_per_atom": 33}, "notes_on_the_results": {"notes": ["By their coarse meshes of k-points, the list's energies can be several meV off.", "Spins are opposed in half of the Cu–Cu pairs at 4.91 Å and in none at 6.80 Å. The spins form alternating (110) layers, 4.9 Å apart.", "This is the lowest state found from seven collinear starts. The list's distances and energies, per Cu, are from rougher runs with fewer k-points, on the structure relaxed from parallel spins. With the full k-points, and relaxed only where that promised a gain, this state lies 5.2 meV per Cu below parallel spins. Relaxing this order promised next to no gain, so its structure is the one to which the parallel start relaxed. The list leaves out further states, from −0.2 up.", "Without a U, the gap in r²SCAN of a compound with moments on an open d shell can be several times too narrow."]}}